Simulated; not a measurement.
{"formula": "Mg9InGa2", "space_group": "P4/mmm", "property": "electric field gradients and quadrupole couplings", "method": {"name": "r²SCAN", "program": "dft", "known_error": "In our tests on 74 crystals, 83 quadrupole couplings of various elements lay typically 10% from the measured ones, and within 25% four times in five, though small ones can be far off."}, "notes": ["The gradients are for atoms at rest. Vzz is the tensor's principal value of largest size. A coupling is the size of eQVzz/h, for the isotope's tabulated quadrupole moment Q (Stone, IAEA, INDC(NDS)-0833, 2021). A site's number counts its element's sites in the structure's order.", "Spin–orbit coupling is left out, which can move the gradients at and beside In. In our tests it moved some heavy elements' by next to nothing, and Bi's in Bi₂Se₃ by over half."], "caution": "Some of these results are doubtful; see the notes after them.", "structure": {"cell": {"a": 4.361, "c": 13.094}, "sites": [["Mg", "1a", 0, 0, 0], ["Mg", "2e", 0, 0.5, 0.5], ["Mg", "2g", 0, 0, 0.3373], ["Mg", "4i", 0, 0.5, 0.1749], ["In", "1c", 0.5, 0.5, 0], ["Ga", "2h", 0.5, 0.5, 0.3364]], "relaxed_in": "r²SCAN", "starting_structure": "a calculated one from the Alexandria database"}, "values": {"sites": {"Mg1": {"Vzz_1e21_V_per_m2": null}, "Mg2": {"Vzz_1e21_V_per_m2": -0.23, "asymmetry": 0.06, "isotope": "25Mg", "quadrupole_coupling_size_MHz": 1.11, "highest_NQR_line_MHz": 0.332}, "Mg3": {"Vzz_1e21_V_per_m2": -0.34, "asymmetry": 0.0, "isotope": "25Mg", "quadrupole_coupling_size_MHz": 1.64, "highest_NQR_line_MHz": 0.492}, "Mg4": {"Vzz_1e21_V_per_m2": null}, "In": {"Vzz_1e21_V_per_m2": -0.19, "asymmetry": 0.0, "isotope": "115In", "quadrupole_coupling_size_MHz": 3.5, "highest_NQR_line_MHz": 0.583}, "Ga": {"Vzz_1e21_V_per_m2": -0.02}}}, "ground_state": {"method": "r²SCAN", "program": "dft", "energy_above_hull_meV_per_atom": 31, "magnetic_order": "none"}, "notes_on_the_results": {"notes": ["In 10²¹ V/m², Vzz comes out as −0.06 (asymmetry 0.00) at Mg1 and −0.21 (asymmetry 0.18) at Mg4. That isn't given as a value, since it changes much with the k-points.", "At Ga, a coarser mesh of k-points changes the gradient by 107%.", "By Löwdin's projections, Ga's p orbital along the axis of Vzz holds 1.18 electrons, and the two across it 1.19 each on average. These counts move charge from anions to cations, so they compare only between sites with like neighbours, and to about 0.03 electron. In our tests an imbalance of under 0.2 electron followed the gradient poorly.", "At Mg2, Mg3 and In, a coarser mesh of k-points may change the gradient by up to a quarter, or by 0.04 × 10²¹ V/m² where it is small.", "At Ga the asymmetry comes out as 0.00, with Vzz along c, and 69Ga's coupling and highest NQR line as 0.073 and 0.037 MHz. Only Vzz is given as a value, and it shows only that the gradient is near zero, since in a metal so small a one may be mostly the k-mesh's noise."]}, "run_times": {"this_property": ["r²SCAN single point with electric field gradients (12 atoms, 726 k-points): 9 s on 16 vCPUs (AMD EPYC).", "r²SCAN single point with electric field gradients (12 atoms, 384 k-points): 17 s on 4 vCPUs (AMD EPYC).", "r²SCAN single point (12 atoms, 384 k-points): 26 s on 4 vCPUs (AMD EPYC).", "Together these used 5.3 vCPU-minutes."]}}